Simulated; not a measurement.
{"formula": "Si5H8Cl4", "space_group": "I-4", "property": "orbital make-up of the electronic states", "method": {"name": "r²SCAN+rVV10, with Löwdin's projections of the states", "program": "our DFT code", "known_error": "In our tests on 61 crystals, our DFT code and VASP agreed within 0.05 eV on a centre and 1 point on a share nine times in ten, but another choice of orbitals often changes a share by 10 to 60% of itself, and typically moves a centre by 0.1 eV, or by 0.3 for an early metal's d and 0.7 for a metal's p."}, "notes": ["Our DFT code projects the states on free atoms' orbitals, made orthogonal by Löwdin's method, and our own script averages over energy, so counts and shares are approximate.", "A shell's centre is the mean energy of the middle 80% of its filled states, over all its element's atoms, and its marks are the means around their 10% and 90% points. Its count includes its share of the bonds, so a formally empty shell has one too.", "Energies are from the valence-band top, and states are counted down to −12 eV, or −17 for Si 3p and Cl 3p. A shell may have gaps between its marks, so its centre is a mean and needn't be a level. Weight in a distant band can pull a mark far out, and the centre too.", "The shares of the highest filled and the lowest empty state are means over any states that are degenerate with them. Those within 0.3 eV can differ, since a flatter band nearby can outweigh that state.", "The rest of the states lies in shells that aren't named, such as most elements' outer s, or in no orbital, as between the atoms.", "The remaining notes are on the crystal's structure and ground state.", "In a crystal of molecules, the gap in r²SCAN+rVV10 was typically 35 to 45% narrower than by G₀W₀ in our tests."], "values": {"filled_shells": {"Si 3p": {"electrons_per_atom": 2.4, "centre_eV": null, "lower_mark_eV": null, "upper_mark_eV": -0.3}, "H 1s": {"electrons_per_atom": 1.1, "centre_eV": -3.22, "lower_mark_eV": -7.2, "upper_mark_eV": -0.8}, "Cl 3p": {"electrons_per_atom": 5.4, "centre_eV": -2.29, "lower_mark_eV": -4.7, "upper_mark_eV": -0.8}}, "shares_within_0.3_eV_of_the_valence_band_top_percent": {"Si 3p": 55, "Cl 3p": 29, "H 1s": 12, "the rest": 4}, "shares_within_0.3_eV_of_the_conduction_band_bottom_percent": {"Si 3p": 56, "Cl 3p": 7, "H 1s": 6, "the rest": 30}, "shares_of_the_highest_filled_state_percent": {"Si 3p": 55, "Cl 3p": 28, "H 1s": 12, "the rest": 4}, "shares_of_the_lowest_empty_state_percent": {"Si 3p": 56, "H 1s": 7, "Cl 3p": 6, "the rest": 31}}, "structure": {"cell": {"a": 9.075, "c": 6.914}, "sites": [["Si", "2a", 0, 0, 0], ["Si", "8g", 0.0681, 0.1945, 0.2051], ["H", "8g", 0.0094, 0.174, 0.4029], ["H", "8g", 0.0267, 0.3412, 0.1286], ["Cl", "8g", 0.193, 0.7033, 0.7636]], "relaxed_in": "r²SCAN+rVV10", "starting_structure": "a measured one from the Crystallography Open Database"}, "ground_state": {"method": "r²SCAN+rVV10", "program": "our DFT code", "energy_above_hull_meV_per_atom": 32, "magnetic_order": "none"}, "notes_on_the_results": {"notes": ["Part of Si 3p lies far down, among the s bands, which pull its lower mark down to −8.1 eV, and can pull its centre too, which comes out at −2.65 eV, so neither is given as a value."]}, "run_times": {"this_property": ["Our DFT code, r²SCAN+rVV10 single point with density of states (17 atoms, 5×5×5 k-mesh, 10×10×10 k-mesh for the density of states): 26 s on 16 vCPUs (AMD EPYC)."]}}